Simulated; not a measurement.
{"formula": "Ca8Pt2Cu", "space_group": "Cm", "property": "Bader charges", "method": {"name": "r²SCAN, with Bader's analysis of the density", "program": "our DFT code", "known_error": "In our tests on over 100 crystals, our DFT code's and VASP's mean charges of an element differed by 0.01 e in the median, and by about 0.3 e at most, in perchlorates, where our DFT code's match a calculation with all the electrons."}, "notes": ["Sites are numbered by element in the order of the structure's list, and are given only where an element's atoms differ by 0.05 e or more.", "A Bader charge is not an oxidation state: in a salt it's usually smaller, and in an alloy it also counts how the atoms share the space.", "Our own script averages the atoms' charges, and gives any maximum of the density on a bond between two like atoms of a non-metal or metalloid to those atoms.", "Electrons between the atoms, as in an electride, count as an atom's unless the density has a maximum there.", "The values leave out spin–orbit coupling."], "structure": {"cell": {"a": 8.881, "b": 12.984, "c": 6.047, "beta": 105.56}, "sites": [["Ca", "2a", 0, 0, 0], ["Ca", "2a", 0.2608, 0, 0.6002], ["Ca", "4b", 0.1264, 0.2724, 0.7948], ["Ca", "4b", 0.3303, 0.3663, 0.3819], ["Ca", "4b", 0.4272, 0.1345, 0.1955], ["Pt", "4b", 0.1316, 0.1861, 0.3017], ["Cu", "2a", 0.6304, 0, 0.9644]], "relaxed_in": "r²SCAN", "starting_structure": "a calculated one from the Alexandria database"}, "values": {"mean_charges_e": {"Ca": 1.1, "Pt": -3.25, "Cu": -2.34}, "charges_of_unlike_sites_e": {"Ca1": 1.19, "Ca2": 1.17, "Ca3": 1.18, "Ca4": 1.01, "Ca5": 1.04}, "mean_basin_volumes_Å3": {"Ca": 20.6, "Pt": 59.1, "Cu": 53.3}}, "ground_state": {"method": "r²SCAN", "program": "our DFT code", "energy_above_hull_meV_per_atom": 86, "magnetic_order": "none"}, "run_times": {"this_property": ["Our DFT code, r²SCAN single point with Bader charges (11 atoms, 288 k-points): 41 s on 16 vCPUs (Intel Xeon)."]}}